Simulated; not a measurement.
{"formula": "Li3HoSb2", "space_group": "P-3m1", "property": "point defect", "of": {"defect": "interstitial Li"}, "method": {"name": "HSE06 supercell at one k-point, with the atoms held where r²SCAN left them after a search in PBEsol, and corrected for its size", "program": "VASP 6.6.1, with our DFT code for the band gap and the permittivities, and pydefect 0.10.1 for the correction", "known_error": "This sort of defect wasn't checked systematically, but donors' levels deeper than 0.1 eV were 0.3 eV from measured ones on average, and anion vacancies' 0.5 eV; those tests had no host whose gap r²SCAN closes."}, "notes": ["A shallow level's depth isn't the hybrid's own, since the model takes its mass and permittivity from the study in r²SCAN.", "The remaining notes are on the crystal's structure and ground state.", "Ho is calculated as trivalent, with its 4f electrons held in the core, so their moment and levels are left out. Its PAW file is pslibrary's, regenerated with an added f projector that was set by agreement with VASP.", "The ground state's values with spin–orbit coupling are our DFT code's without it, plus the changes that VASP finds in r²SCAN, since our DFT code can't add it with our PAW files that hold 4f electrons in the core."], "caution": "Some of these results are doubtful; see the notes after them.", "values": {"host_band_gap_eV": 0.14, "stable_charges": [1, 0], "transition_levels": [{"charges": "+1/0", "above_valence_band_eV": 0.14, "below_conduction_band_eV": 0.0, "kind": "shallow donor"}]}, "structure": {"cell": {"a": 4.519, "c": 7.15}, "sites": [["Li", "1a", 0, 0, 0], ["Li", "2d", "1/3", "2/3", 0.1478], ["Ho", "1b", 0, 0, 0.5], ["Sb", "2d", "1/3", "2/3", 0.7469]], "relaxed_in": "r²SCAN", "starting_structure": "a calculated one from the Materials Project"}, "ground_state": {"method": "r²SCAN", "program": "our DFT code", "energy_above_hull_meV_per_atom": 0, "magnetic_order_without_4f_moments": "none"}, "notes_on_the_results": {"notes": ["Charges from +1 to −1 were calculated, in a supercell of 54 atoms whose images lie 10.6 Å apart. There, at one mean-value k-point, away from Γ, VASP relaxed six defect structures with PBEsol, and then, with r²SCAN, the best at each charge that the defect held. A relaxation stops, often at its first step in the second functional, once it is predicted to gain under 4 meV more in the first or 8 meV in the second, and that gain is counted. One that runs out of steps may have up to 50 meV left. The size correction (after Kumagai and Oba) uses a static permittivity of 24 to 27 by axis, from our DFT code's perturbation theory with r²SCAN. That functional gives this crystal next to no gap, so the permittivity is a rough one, from a coarse k-mesh that avoids the points of high symmetry.", "VASP then ran HSE06 on two of the defect's structures and on the perfect cell, with the atoms held. Those are the states that were stable in r²SCAN or might become so, and the hybrid hasn't tested any other charge. The valence-band top is the perfect cell's highest level, moved by r²SCAN's step from its k-point to the true top, and the gap of 0.1 eV is HSE06's by our DFT code. Spin–orbit coupling is left out, and may narrow that gap by up to a few tenths of an eV. The 4f electrons of Ho are held in the core, so any band edge, level or trapping that they would bring is left out.", "As the Fermi level rises through the gap, the defect's charge goes from +1 to 0. (+1/0) is shallow: no deeper state of its electron was found, and a hydrogen-like model with a calculated band mass of 0.32 free-electron masses binds it by under 0.01 eV. No negative state was found to be stable in the gap.", "Counting from the valence-band top, the study from r²SCAN's energies, in the same gap, has (+1/0) shallow, under 0.01 eV from the conduction-band bottom by a hydrogen-like model.", "At a charge of +1, it has 1 Li at 2.26 Å, 4 Sb at 2.60 to 2.74 Å and 3 Ho at 2.90 Å.", "In HSE06 some of the charge is in a band at a charge of 0, so that state is left out.", "These further numbers aren't settled. A state at a charge of 0 isn't counted, since some of the charge is in a band. If it is counted, then by HSE06's own states, at +1 and 0, (+1/0) lies 0.15 eV inside the conduction band. The energy of so spread an electron depends on the cell. At its one k-point, the perfect crystal's lowest empty level lies 0.40 eV above the conduction-band bottom, and the electron gains up to 0.11 eV by exchange with itself.", "Only its likeliest places were calculated, so a lower one may have been missed. With so narrow a gap in r²SCAN the bands are far from parabolic, so the band mass is rough, and so is a shallow level's depth. Only the nearest neighbours are listed, so longer bonds may be left out.", "In r²SCAN the crystal's bands meet or nearly do, so its step to the valence-band top is rough.", "The remaining notes are on the crystal's structure and ground state.", "The ground state's bands, in r²SCAN, touch or overlap only slightly, and that functional can close a real gap."]}, "run_times": {"this_property": ["Our DFT code, r²SCAN single point, 2 runs (6 atoms): 8 s (100 k-points) and 14 s (384 k-points) on 4 vCPUs (Intel Xeon).", "Our DFT code, HSE06 single point with band energies (6 atoms, 144 k-points, bands at 3 k-points): 39 s on 16 vCPUs (Intel Xeon).", "Our DFT code, r²SCAN single point with band energies (6 atoms, 196 k-points, bands at 4 k-points): 10 s on 4 vCPUs (Intel Xeon).", "Our DFT code, r²SCAN DFPT permittivity and Born charges with their ground state (6 atoms, 75 k-points): 3.1 min on 4 vCPUs (Intel Xeon).", "Our DFT code, r²SCAN DFPT Γ-point phonons with their ground state (6 atoms, 75 k-points): 7.6 min on 4 vCPUs (Intel Xeon).", "pydefect, finite-size charge corrections, 7 runs: 2 s each on 4 vCPUs, summing to 14 s.", "Its runs, timed or not, include those on the perfect crystal, and the semilocal search for the defect's structures."]}}